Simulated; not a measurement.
{"material": "amorphous SiO₂/largely crystalline HfO₂ with an oxide layer of 75% Tb and 25% Y", "family": "dipole layers between amorphous silica and largely crystalline hafnia", "design": {"dopant": "Tb", "codopant": "Y", "share": 25}, "added_cations_1e14_per_cm2": {"Tb": 5.44, "Y": 1.81}, "method": "Learned potentials made this structure. NEP89 quenched the two films, and PET-MAD relaxed them, and then, with every mass set to 25 u, melted the middle of the stack at 5000 K, held it at 3200 K for 4.5 ps, cooled it to 1400 K in 9 ps and then to 100 K, and relaxed it. r²SCAN in our DFT code at 500 eV (PAW, Γ point, dipole correction) then relaxed it for up to 12 steps, towards 0.12 eV/Å. Atoms tagged 0 stayed where the potentials put them, and those tagged 2 moved as one body. The undoped stacks' and crystalline oxides' values were calculated beforehand in our DFT code, with the same PAW files. A threshold shift is the vacuum step of a blank, which is the same stack with a layer of HfO₂, less this stack's. The learned potential is poor for open 4f shells, so it melted Y in place of Tb, and only the DFT relaxation tells the two apart. There Tb is trivalent, with its 4f electrons held in the core, so their levels are left out of the gap.", "check_against_measurements": "This method missed its check: for six elements, differences between mean shifts were 0.32 V off, where 0.25 was allowed and predicting no change gives 0.44. That supports a large change's direction, and not its size. The other quantities are unchecked. No measured shift was compared for Tb. Measured with Y alone, in other stacks: −0.14 V for 0.1 nm of its oxide, and −0.22 V for 0.7 nm (Zheng et al., IEEE Transactions on Electron Devices, 2022).", "limits": "There is no silicon channel, gate metal or fixed charge, and the layer was put at the interface by hand. The potentials have no explicit long-range electrostatics. PET-MAD's energies favour large dipoles more than r²SCAN's do, so it probably exaggerates differences between layers. The slab's free faces can set its gap. The melt's height is fixed by an assumed volume for each oxide, which the added thickness mostly repeats.", "note": "This is one small glass. Its step scatters from glass to glass by 0.6 to 1.2 V, depending on the layer, so only the mean of many is a prediction. A state's shares are as our DFT code divides it among the atoms, and another division would give other shares.", "caution": "Some of these results are doubtful; see the notes after them.", "zero_of_the_shifts": "The blank only adds HfO₂ to HfO₂, which should shift nothing, yet its vacuum step lies 0.26 ± 0.05 V from that of the stack with no layer, for an unknown cause. So the zero of these shifts is unsure by about that much, and those from the blank were mostly more negative than the measured ones.", "threshold_shift_of_all_cells_V": {"mean": -0.45, "standard_error": 0.07, "cells": 126, "mean_from_the_stack_with_no_layer": -0.193}, "r2SCAN": {"vacuum_step_hafnia_less_silica_eV": -1.164, "slab_gap_eV": 3.965, "highest_filled_state_shares": {"O": 0.95, "Si": 0.0, "Hf": 0.04, "Y": 0.0, "Tb": 0.0}, "lowest_empty_state_shares": {"O": 0.42, "Si": 0.0, "Hf": 0.52, "Y": 0.0, "Tb": 0.05}, "threshold_shift_V": -0.429, "largest_force_left_eV_per_angstrom": 0.107, "dopants": {"Tb": {"effective_coordination_number": 4.92, "oxygen_bond_angstrom": 2.261, "share_of_its_oxygens_on_Si": 0.44, "share_of_its_oxygens_on_Hf": 0.63}, "Y": {"effective_coordination_number": 5.59, "oxygen_bond_angstrom": 2.306, "share_of_its_oxygens_on_Si": 0.54, "share_of_its_oxygens_on_Hf": 0.54}}, "Si_O_Si_bridges": 41, "oxygens_on_one_Si": 14, "O_O_bonds": 0}, "structure_from_the_learned_potentials": {"cell_angstrom": [10.5, 10.5, 29.0], "elements": "O O O Si O Si O Si O O O Si Si O Si O Si O O Si O O O Si Si O O O Si Si O Si O Si O Si O Si O Si O O Si O Si O O O O Si O O O O O O O O O O Si O Si O Si O O O O O Si O O O O O Hf O Hf Hf Hf Hf O O O O Hf O O Hf O O Hf O O Hf O O Hf O O O Hf O O O O Hf O Hf Hf O O O Hf O Hf O Hf O Hf O O Hf O O O O O O O O O O Hf Hf O Hf O Hf O O Hf O O O Y Tb Tb Y O Tb Tb O O O O Tb O O Tb O O O", "tags": "00010110010111000001011011011100011010101001101101001010110000110101000111112111221121212222221222112111212122122211121211122221211211212212211211111111111111111111", "positions_angstrom": [[5.747, 2.725, 7.547], [1.735, 3.892, 5.579], [0.318, 4.396, 7.725], [6.552, 2.721, 8.934], [6.294, 5.914, 7.407], [5.954, 3.358, 11.66], [9.665, 5.352, 9.957], [0.259, 4.372, 6.098], [9.318, 0.576, 5.317], [7.486, 6.845, 12.501], [5.131, 6.697, 5.312], [9.827, 9.828, 10.666], [0.557, 5.028, 9.244], [1.363, 4.003, 10.263], [8.843, 1.992, 5.977], [10.344, 5.91, 5.695], [7.461, 5.685, 8.51], [9.013, 8.357, 5.957], [1.593, 8.544, 7.681], [6.923, 10.282, 9.978], [6.5, 4.325, 5.356], [5.849, 9.214, 9.361], [7.118, 7.171, 15.295], [5.953, 2.95, 5.958], [1.591, 8.034, 9.218], [5.018, 7.566, 11.589], [3.918, 0.04, 8.544], [10.295, 3.985, 12.433], [7.644, 7.801, 13.876], [4.319, 8.993, 8.854], [9.634, 3.344, 5.487], [9.035, 6.769, 6.159], [1.346, 0.962, 8.35], [1.337, 3.701, 11.893], [6.76, 9.076, 13.485], [6.416, 5.857, 5.778], [0.431, 8.771, 10.096], [2.049, 9.017, 6.198], [7.132, 1.179, 9.129], [10.226, 0.905, 8.38], [7.04, 6.414, 9.95], [4.352, 7.884, 7.65], [3.193, 3.701, 6.307], [1.425, 6.43, 9.178], [6.203, 6.574, 11.39], [0.735, 9.336, 5.341], [3.073, 8.48, 9.845], [5.971, 5.014, 11.783], [9.304, 1.963, 7.546], [6.237, 0.031, 13.004], [8.743, 6.346, 7.732], [9.842, 10.011, 7.653], [1.157, 5.452, 18.865], [4.4, 3.028, 5.394], [8.298, 9.425, 10.23], [3.531, 5.275, 6.788], [5.516, 3.0, 10.128], [4.899, 2.774, 12.663], [7.236, 1.981, 5.642], [2.794, 10.474, 6.306], [9.833, 9.723, 6.053], [7.792, 6.409, 5.204], [7.298, 2.076, 14.996], [1.014, 5.607, 16.005], [3.943, 6.858, 6.414], [9.93, 0.829, 9.974], [7.516, 4.09, 8.826], [10.046, 10.093, 12.246], [2.828, 7.73, 5.601], [3.059, 2.506, 7.429], [2.815, 0.906, 7.659], [6.402, 0.246, 11.421], [9.528, 0.327, 19.138], [10.242, 0.766, 14.658], [2.824, 3.389, 15.572], [5.729, 2.392, 15.254], [0.404, 5.561, 23.366], [5.674, 7.039, 18.185], [1.616, 4.172, 17.364], [0.366, 7.014, 19.64], [2.155, 8.226, 22.261], [7.403, 5.562, 23.366], [9.361, 7.005, 18.17], [3.406, 3.58, 18.206], [7.405, 6.814, 21.782], [1.423, 0.638, 18.012], [9.153, 8.225, 22.264], [4.672, 0.114, 13.335], [7.402, 4.09, 21.978], [5.65, 2.974, 22.268], [0.403, 9.34, 21.978], [9.152, 4.414, 23.793], [7.405, 0.31, 23.372], [7.401, 1.564, 21.79], [1.639, 7.846, 13.45], [0.404, 0.309, 23.372], [5.658, 9.662, 23.794], [2.153, 4.412, 23.796], [3.925, 1.861, 19.422], [9.022, 8.287, 20.222], [7.406, 9.343, 21.975], [6.74, 1.133, 19.119], [7.41, 7.159, 19.252], [6.523, 3.534, 17.591], [5.648, 1.606, 23.745], [0.189, 2.874, 17.741], [2.152, 6.854, 23.734], [0.347, 1.817, 19.511], [5.653, 6.857, 23.736], [3.902, 5.562, 23.364], [7.844, 10.198, 19.91], [3.9, 4.089, 21.976], [9.151, 9.661, 23.796], [9.155, 1.604, 23.745], [0.514, 9.412, 14.064], [7.625, 5.281, 19.494], [5.192, 7.373, 16.214], [2.151, 1.602, 23.747], [4.758, 3.548, 16.644], [5.651, 4.416, 23.79], [4.044, 8.23, 19.288], [9.146, 2.844, 20.111], [4.47, 5.438, 16.062], [2.151, 2.972, 22.271], [0.403, 6.813, 21.781], [3.904, 6.814, 21.781], [2.156, 9.66, 23.791], [8.436, 3.104, 14.6], [9.156, 6.855, 23.738], [5.924, 8.403, 20.224], [2.071, 8.036, 20.014], [0.403, 1.562, 21.789], [2.337, 10.325, 14.533], [3.386, 8.013, 17.42], [9.151, 2.974, 22.27], [7.257, 3.375, 19.381], [3.9, 1.563, 21.789], [5.656, 8.226, 22.262], [0.28, 9.001, 16.102], [3.906, 0.309, 23.372], [3.908, 9.342, 21.978], [2.152, 2.473, 20.147], [6.221, 0.313, 17.3], [0.403, 4.089, 21.979], [7.766, 1.083, 16.275], [5.211, 9.479, 16.263], [9.511, 1.91, 12.979], [3.255, 1.979, 13.735], [9.822, 7.027, 16.097], [2.69, 5.715, 14.519], [5.431, 3.012, 20.172], [3.604, 8.677, 12.918], [8.579, 4.959, 11.659], [7.311, 1.033, 13.699], [1.492, 2.129, 12.354], [2.416, 4.53, 12.758], [9.239, 7.995, 14.113], [2.942, 10.082, 16.79], [7.368, 9.3, 18.203], [4.013, 10.183, 19.098], [10.035, 0.56, 16.767], [7.573, 3.034, 11.778], [4.136, 7.424, 14.495], [4.468, 1.439, 17.406]]}, "structure_after_r2SCAN": {"cell_angstrom": [10.5, 10.5, 29.0], "elements": "O O O Si O Si O Si O O O Si Si O Si O Si O O Si O O O Si Si O O O Si Si O Si O Si O Si O Si O Si O O Si O Si O O O O Si O O O O O O O O O O Si O Si O Si O O O O O Si O O O O O Hf O Hf Hf Hf Hf O O O O Hf O O Hf O O Hf O O Hf O O Hf O O O Hf O O O O Hf O Hf Hf O O O Hf O Hf O Hf O Hf O O Hf O O O O O O O O O O Hf Hf O Hf O Hf O O Hf O O O Y Tb Tb Y O Tb Tb O O O O Tb O O Tb O O O", "tags": "00010110010111000001011011011100011010101001101101001010110000110101000111112111221121212222221222112111212122122211121211122221211211212212211211111111111111111111", "positions_angstrom": [[5.747, 2.725, 7.547], [1.735, 3.892, 5.579], [0.318, 4.396, 7.725], [6.57, 2.7, 8.922], [6.294, 5.914, 7.407], [5.985, 3.258, 11.636], [9.673, 5.376, 9.945], [0.259, 4.372, 6.098], [9.318, 0.576, 5.317], [7.431, 6.776, 12.44], [5.131, 6.697, 5.312], [9.791, 9.77, 10.59], [0.553, 5.018, 9.231], [1.318, 3.924, 10.192], [8.843, 1.992, 5.977], [10.344, 5.91, 5.695], [7.461, 5.685, 8.51], [9.013, 8.357, 5.957], [1.593, 8.544, 7.681], [6.938, 10.245, 9.875], [6.5, 4.325, 5.356], [5.852, 9.184, 9.292], [6.965, 7.03, 15.173], [5.953, 2.95, 5.958], [1.594, 8.005, 9.203], [4.951, 7.437, 11.48], [3.918, 0.04, 8.544], [10.292, 3.878, 12.412], [7.518, 7.716, 13.808], [4.31, 8.988, 8.844], [9.634, 3.344, 5.487], [9.035, 6.769, 6.159], [1.346, 0.962, 8.35], [1.287, 3.529, 11.789], [6.621, 8.971, 13.401], [6.416, 5.857, 5.778], [0.426, 8.728, 10.07], [2.049, 9.017, 6.198], [7.155, 1.152, 9.052], [10.226, 0.905, 8.38], [7.037, 6.399, 9.926], [4.352, 7.884, 7.65], [3.193, 3.701, 6.307], [1.458, 6.4, 9.173], [6.167, 6.481, 11.334], [0.735, 9.336, 5.341], [3.062, 8.48, 9.841], [6.003, 4.913, 11.728], [9.304, 1.963, 7.546], [6.159, -0.07, 12.874], [8.743, 6.346, 7.732], [9.842, 10.011, 7.653], [0.922, 5.238, 18.624], [4.4, 3.028, 5.394], [8.298, 9.361, 10.082], [3.531, 5.275, 6.788], [5.514, 2.911, 10.112], [4.994, 2.676, 12.701], [7.236, 1.981, 5.642], [2.794, 10.474, 6.306], [9.833, 9.723, 6.053], [7.792, 6.409, 5.204], [7.202, 1.898, 14.912], [0.913, 5.354, 15.784], [3.943, 6.858, 6.414], [9.919, 0.798, 9.965], [7.516, 4.09, 8.826], [9.937, 9.995, 12.175], [2.828, 7.73, 5.601], [3.059, 2.506, 7.429], [2.815, 0.906, 7.659], [6.444, 0.192, 11.323], [9.242, 0.147, 19.014], [10.17, 0.615, 14.586], [2.699, 3.158, 15.393], [5.603, 1.953, 15.264], [0.189, 5.342, 23.128], [5.483, 6.818, 17.98], [1.439, 3.924, 17.165], [0.161, 6.792, 19.43], [1.94, 8.006, 22.023], [7.188, 5.343, 23.128], [9.164, 6.816, 17.925], [3.24, 3.421, 18.02], [7.189, 6.595, 21.544], [1.192, 0.381, 17.925], [8.938, 8.006, 22.026], [4.577, -0.001, 13.092], [7.186, 3.871, 21.74], [5.435, 2.755, 22.03], [0.187, 9.121, 21.74], [8.936, 4.195, 23.555], [7.189, 0.09, 23.134], [7.186, 1.344, 21.552], [1.477, 7.654, 13.298], [0.188, 0.089, 23.134], [5.443, 9.443, 23.556], [1.938, 4.192, 23.558], [3.715, 1.633, 19.234], [8.8, 8.06, 19.984], [7.191, 9.124, 21.737], [6.406, 0.897, 18.903], [7.235, 6.937, 18.995], [6.352, 3.293, 17.384], [5.433, 1.387, 23.506], [0.025, 2.62, 17.527], [1.936, 6.635, 23.496], [0.139, 1.588, 19.326], [5.438, 6.638, 23.498], [3.687, 5.342, 23.126], [7.525, 9.95, 19.656], [3.684, 3.869, 21.738], [8.936, 9.441, 23.558], [8.94, 1.385, 23.506], [0.428, 9.268, 13.928], [7.435, 5.063, 19.236], [5.027, 7.208, 16.029], [1.935, 1.382, 23.509], [4.561, 3.339, 16.475], [5.435, 4.197, 23.552], [3.848, 8.004, 19.071], [8.944, 2.666, 19.883], [4.35, 5.232, 15.849], [1.936, 2.752, 22.033], [0.188, 6.594, 21.543], [3.688, 6.595, 21.543], [1.94, 9.44, 23.553], [8.256, 3.006, 14.504], [8.94, 6.636, 23.5], [5.755, 8.241, 19.972], [1.858, 7.797, 19.783], [0.188, 1.342, 21.551], [2.26, 10.13, 14.278], [3.203, 7.772, 17.203], [8.936, 2.754, 22.032], [7.053, 3.158, 19.18], [3.685, 1.343, 21.551], [5.441, 8.006, 22.024], [0.313, 8.797, 15.965], [3.69, 0.09, 23.134], [3.692, 9.122, 21.74], [1.945, 2.294, 19.924], [5.986, 0.222, 17.011], [0.188, 3.869, 21.741], [7.702, 0.911, 16.156], [4.99, 9.309, 16.067], [9.439, 1.793, 12.924], [3.178, 1.83, 13.547], [9.792, 6.815, 15.906], [2.602, 5.525, 14.35], [5.214, 2.829, 19.95], [3.465, 8.554, 12.754], [8.573, 4.9, 11.635], [7.252, 0.894, 13.594], [1.387, 1.942, 12.174], [2.458, 4.239, 12.638], [9.101, 7.95, 14.062], [2.713, 9.86, 16.617], [7.179, 9.148, 17.881], [3.753, 9.94, 18.898], [9.816, 0.23, 16.689], [7.607, 2.937, 11.683], [4.003, 7.243, 14.298], [4.165, 1.235, 17.225]]}, "notes_on_the_results": {"known_limit": "Where our DFT code holds a lanthanide's 4f shell in the core, it uses pslibrary's PAW files with an added f projector. That projector was set by agreement with VASP, so a repeat in VASP isn't wholly independent. "}, "run_times": ["melt and quench of 2 cells with the learned potential PET-MAD, 64 runs (164 atoms): 2,499 to 4,549 s each on 4 vCPUs (AMD EPYC, Intel Xeon).", "r²SCAN relaxation in our DFT code, 127 runs (164 atoms): 147 to 1,082 s each on 16 vCPUs (AMD EPYC, Intel Xeon).", "HSE06 single point in our DFT code, 4 runs (164 atoms): 562 to 1,181 s each on 16 vCPUs (AMD EPYC, Intel Xeon)."]}